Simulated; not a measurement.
{"property": "core-level binding energies and their shifts (XPS)", "surface": "amorphous HfO₂ with 6.7 OH per nm²", "species": "CF2 (difluorocarbene), after a reaction on the surface. It has become CHF2 (with H from the slab, bonded to the surface's Hf and O). Within the slab 1 O–H bond opened.", "structure_from": "r²SCAN+rVV10 in our DFT code relaxed it, after a search with a learned potential. That search was for the whole adsorbate and met this product on the way, so other products may lie lower, and the barrier to it wasn't calculated. In that functional it lies at -3.08 eV from the clean slab and the free adsorbate.", "series": ["Core levels of the products of the adsorption of CFx on amorphous HfO₂ with 6.7 OH per nm², changing the number of F", "Core levels of the products of the adsorption of CF2 on hydroxylated amorphous oxides, changing the oxide", "Core levels of the products of the adsorption of CF2 on hydroxylated HfO₂, changing its form and face", "Core levels of the products of the adsorption of CF2 on amorphous HfO₂, changing how the surface is ended"], "slab": "The slab was cut from a glass that the learned potential PET-MAD-S 1.6 quenched from the melt, and that r²SCAN+rVV10 relaxed to zero stress. Its lower part is held, and carries three split water molecules. That potential placed the water, and annealed the slab, and r²SCAN+rVV10 then chose among several forms. Here its cell has 63 O, 28 Hf, 14 H, C and 2 F in all, on 1.19 nm², which makes 0.84 of the added species per nm². This is one patch of 1.2 nm² of one glass, whose sites differ from each other and from other patches'.", "definition": "A binding energy is the energy that takes one electron out of that atom's core shell, with the other electrons relaxed and the nuclei held, as in the main line of an X-ray photoelectron spectrum (XPS). It counts from the clean face's vacuum level, with the substrate's own lines held where they are on the clean face, as spectra are aligned in practice. A measured spectrum counts from the sample's Fermi level, and so lies several eV lower, so it's the distances between the lines here, the substrate's included, that compare with one. A shift is this line less the other, so that a positive one is a higher binding energy. Its initial-state part is the change in the depth of the shell's Kohn–Sham level without a hole, and its final-state part is the rest, which is negative where the hole is better screened. Satellites, multiplets and vibrations are left out.", "method": "Plane-wave PAW DFT in VASP 6.6.1, in r²SCAN, HSE06 and PBEsol, all on that one structure, with a cutoff of 450 eV, real-space projectors, Gaussian smearing of 0.05 eV, the Γ point, and the Coulomb kernel cut off across the vacuum. The PAW files are O, Hf_sv_GW, H, C and F. Each energy is the difference of two self-consistent total energies, with and without the hole (ΔSCF). The hole is spherical and has no spin, and the rest of the core is frozen. The runs have no spin. The electron leaves the slab. Our own classical correction turns the thin slab, with a hole in every cell, into a thick solid with one hole. It treats the hole as a charge in a layered dielectric (after Komsa and Pasquarello, Phys. Rev. Lett. 110, 095505, 2013), whose permittivity is the slab's own answer to a field in r²SCAN. With a hole the bands' fillings are held, with few or no empty bands, so VASP's warnings of too few bands and of their order are expected. The energy is minimised until a step gains under 3 meV, or for at most 16 steps (twice, if those still gain over 30), in PBEsol from the ground state's orbitals, and then in each other functional from the last one's. That aims at the state which grows out of the ground state, though where the hole pulls an empty level down, electrons can drift into it. Charges are Bader's, from critic2, and count the hole's own. They're only a rough guide to a shift, since a hole makes its atom's basin swell, and the border between two atoms of one element moves easily. So a species' gain of Bader electrons overstates what the hole draws from the slab, most of all where its atom is bonded to the surface. A bond here is a distance within about 0.4 Å of the sum of two covalent radii.", "scale": "The calculation gives only differences, so each functional is made to match one measured line of each element, which no shift depends on: F 1s at 694.31 eV in HF gas (as given by Beach, 1985); C 1s at 290.84 eV in CH4 gas (as given by Wang and Chong, 2025); Hf 4f7/2 at 14.2 eV from the Fermi level in hafnium (as given by the X-Ray Data Booklet), with HSE06 made to match r²SCAN on HfCl4 gas instead; O 1s at 539.9 eV in H2O gas (as given by Ozaki et al., 2016). ", "known_errors": "Our lab check was on OH, water and small molecules on oxides, half of them on TiO₂. r²SCAN missed 14 measured shifts between two lines of one element in one sample by 0.30 eV on average, or 11% of their mean size (HSE06 by 0.31 eV and PBEsol by 0.29 eV), and by 1.1 at most, and had the right sign in 14 of the 14 of 0.2 eV or more. It missed 4 distances between lines of unlike elements by 0.34 eV on average, or 0.16% (HSE06 by 0.26 eV and PBEsol by 0.53 eV), and by 0.5 at most. That met our own marks. It had no case like this one, with such a species on this sort of substrate, so these values' errors may be larger. A transition metal's own line in a compound is less sure: r²SCAN missed 6 measured shifts of Ti, Cr, Fe and Co between gases by 0.45 eV on average, or 18% (HSE06 by 0.30 eV). The scale of Hf is set in a metallic crystal, and carries over to other materials less well. On such scales r²SCAN's binding energies of gases were off from measurements by -0.1 to +0.1 eV for Sn, -1.2 to -0.3 eV for Ti, -1.1 to -0.3 eV for Cr, +0.3 to +0.4 eV for Fe and +0.2 to +0.9 eV for Co (at most 0.3%), and no other element was tested. A distance between such a line and another element's has that error too, and shifts between like compounds should be surer. On the molecules by which we chose the PAW files, r²SCAN's shifts differed on average from those of all-electron PySCF, whose whole core relaxes, by 0.03 eV for F (3%; 8 molecules; 0.01 eV in the final-state part alone), 0.05 eV for C (1%; 10 molecules; 0.03 eV in the final-state part alone), 0.04 eV for Hf (2%; 3 molecules; 0.25 eV in the final-state part alone) and 0.03 eV for O (2%; 8 molecules; 0.05 eV in the final-state part alone). In tests on a few insulators and semiconductors, a line moved by 0.03 eV on average and 0.16 at most with the holes twice as far apart, at the same coverage (21 holes, in PBEsol); by 0.03 eV on average and 0.10 at most with a thicker slab (9 holes, in PBEsol); by 0.01 eV on average and 0.08 at most with a finer k-mesh (15 holes, in PBEsol); by 0.03 eV on average and 0.13 at most with a cutoff of 600 eV and exact projectors (9 holes, in r²SCAN). Between our thin slabs of one compound, the distance of the substrate's own lines from each other varies by up to about 0.4 eV (0.7 in SrTiO₃). No shift of a surface species from a free molecule was checked against measurements, and such a one also has the error of the face's vacuum level. The lines are for this coverage, and include the field of the species in the other cells. In three PBEsol tests outside metals, a quarter of the coverage moved a line by 0.14 to 0.37 eV, or 14 to 27% of the species' change to the vacuum level. A line also depends on its structure: bonds 0.02 Å shorter moved one molecule's Hf 4f by 0.22 eV.", "substrate": {"about": "Its own lines are of a hole on one atom near the clean slab's middle, which is only 6 Å under its outermost atoms, moved by their initial-state shifts to the mean of that element's atoms there.", "binding_energy_eV": {"Hf 4f7/2": {"r²SCAN": 20.53, "HSE06": 20.5, "PBEsol": 20.19}, "O 1s": {"r²SCAN": 534.35, "HSE06": 534.35, "PBEsol": 534.51}}, "standard_deviation_of_those_atoms'_levels_in_r²SCAN_eV": {"Hf": 0.2, "O": 0.3}, "electronic_permittivity_in_the_slab's_middle_in_r²SCAN": 4.4, "change_of_the_vacuum_level_from_the_clean_face's_in_r²SCAN_eV": 0.16}, "lines": [{"line": "F 1s", "atom": "F1", "which_is": "F in CHF2, bonded to C, and to Hf of the surface", "atoms_like_it_with_itself": 1, "bond_lengths_ang": {"C": [1.46], "surface Hf": [2.46]}, "height_over_the_clean_face's_outermost_heavy_atom_ang": -0.8, "binding_energy_eV": {"r²SCAN": 690.9, "HSE06": 690.89, "PBEsol": 690.85}, "shifts": [{"from": "free CF2's F bonded to C", "eV": {"r²SCAN": -4.58, "HSE06": -4.58, "PBEsol": -4.68}, "initial-state_part_in_r²SCAN_eV": -2.49, "final-state_part_in_r²SCAN_eV": -2.09}], "in_r²SCAN": {"bader_charge_without_and_with_the_hole_e": [-0.66, 0.04], "species'_gain_of_bader_electrons_with_the_hole": 0.23, "correction_for_the_hole's_images_already_included_eV": 2.72}}, {"line": "C 1s", "atom": "C2", "which_is": "C in CHF2, bonded to H and 2 F, and to O of the surface", "atoms_like_it_with_itself": 1, "bond_lengths_ang": {"H": [1.09], "F": [1.37, 1.46], "surface O": [1.3]}, "height_over_the_clean_face's_outermost_heavy_atom_ang": -0.3, "binding_energy_eV": {"r²SCAN": 295.07, "HSE06": 295.32, "PBEsol": 294.81}, "shifts": [{"from": "free CF2's C bonded to 2 F", "eV": {"r²SCAN": -3.13, "HSE06": -3.25, "PBEsol": -3.3}, "initial-state_part_in_r²SCAN_eV": -0.71, "final-state_part_in_r²SCAN_eV": -2.42}], "in_r²SCAN": {"bader_charge_without_and_with_the_hole_e": [1.72, 0.66], "species'_gain_of_bader_electrons_with_the_hole": 0.85, "correction_for_the_hole's_images_already_included_eV": 2.78}}, {"line": "F 1s", "atom": "F3", "which_is": "F in CHF2, bonded to C", "atoms_like_it_with_itself": 1, "bond_lengths_ang": {"C": [1.37]}, "height_over_the_clean_face's_outermost_heavy_atom_ang": 0.4, "binding_energy_eV": {"r²SCAN": 691.46, "HSE06": 691.47, "PBEsol": 691.41}, "shifts": [{"from": "free CF2's F bonded to C", "eV": {"r²SCAN": -4.03, "HSE06": -3.99, "PBEsol": -4.12}, "initial-state_part_in_r²SCAN_eV": -2.56, "final-state_part_in_r²SCAN_eV": -1.47}], "in_r²SCAN": {"bader_charge_without_and_with_the_hole_e": [-0.68, 0.06], "species'_gain_of_bader_electrons_with_the_hole": 0.23, "correction_for_the_hole's_images_already_included_eV": 2.89}}, {"line": "Hf 4f7/2", "atom": "Hf4", "which_is": "surface Hf bonded to 6 O, and to F of the species", "atoms_like_it_with_itself": 1, "bond_lengths_ang": {"O": [2.04, 2.04, 2.11, 2.12, 2.18, 2.21], "species F": [2.46]}, "height_over_the_clean_face's_outermost_heavy_atom_ang": -3.1, "binding_energy_eV": {"r²SCAN": 21.15, "HSE06": 21.16, "PBEsol": 20.77}, "shifts": [{"from": "the substrate's own line", "eV": {"r²SCAN": 0.62, "HSE06": 0.67, "PBEsol": 0.58}, "initial-state_part_in_r²SCAN_eV": 0.49, "final-state_part_in_r²SCAN_eV": 0.13}], "in_r²SCAN": {"bader_charge_without_and_with_the_hole_e": [2.67, 2.81], "correction_for_the_hole's_images_already_included_eV": 2.4}}, {"line": "O 1s", "atom": "O5", "which_is": "surface O bonded to Hf, and to C of the species", "atoms_like_it_with_itself": 1, "bond_lengths_ang": {"Hf": [2.12], "species C": [1.3]}, "hydrogen_bonds": ["accepted from O, 2.23 Å from the H"], "height_over_the_clean_face's_outermost_heavy_atom_ang": -1.4, "binding_energy_eV": {"r²SCAN": 536.47, "HSE06": 536.46, "PBEsol": 536.49}, "shifts": [{"from": "the substrate's own line", "eV": {"r²SCAN": 2.12, "HSE06": 2.11, "PBEsol": 1.98}, "initial-state_part_in_r²SCAN_eV": 0.78, "final-state_part_in_r²SCAN_eV": 1.34}], "in_r²SCAN": {"bader_charge_without_and_with_the_hole_e": [-1.28, -0.72], "correction_for_the_hole's_images_already_included_eV": 2.67}}], "agreement_of_the_functionals": {"shifts_whose_sign_they_agree_on": 5, "shifts_whose_sign_they_disagree_on": 0, "their_mean_span": "0.12 eV, or 4% of the shifts' mean size"}, "clean_face's_top_atoms'_binding_energies_in_r²SCAN_eV": ["O bonded to H and 2 Hf, 2.6 Å deep: 535.39", "O bonded to H and 2 Hf, 1.3 Å deep: 536.52", "Hf bonded to 6 O, 3.3 Å deep: 20.79", "O bonded to H and Hf, 1.5 Å deep: 535.20", "Hf bonded to 7 O, 3.3 Å deep: 20.74", "O bonded to 3 Hf, 3.4 Å deep: 534.43", "O bonded to 4 Hf, 3.5 Å deep: 533.94", "O bonded to 4 Hf, 3.2 Å deep: 534.44"], "structure": {"about": "In Å, with z along the outward normal. The atoms with lines are numbered, and the rest of the species and the slab's nearest atoms follow.", "cell_ang": [[11.045, 0.0, 0.0], [-0.301, 10.819, 0.0], [0.0, 0.0, 24.0]], "atoms": ["F1 0.00 0.00 0.00", "C2 -0.70 1.19 0.48", "F3 0.25 1.86 1.20", "Hf4 -0.45 0.77 -2.29", "O5 -1.09 1.84 -0.58", "H -1.46 0.80 1.16", "O -1.13 0.97 -4.20", "O 1.58 0.96 -2.11", "O -2.10 -0.47 -1.82", "O 0.36 -1.17 -2.87", "O 0.01 2.86 -2.84", "H -1.75 3.98 -0.58", "H -3.55 -0.13 1.65", "O -3.21 -0.77 1.03", "H -2.19 -0.91 -2.74", "O -1.66 4.87 -0.96", "Hf 2.32 -0.74 -3.11", "Hf -0.52 2.80 -4.93", "Hf 2.25 2.72 -2.93", "O -2.14 -1.62 -4.05", "O 1.50 2.21 -4.89", "H -4.92 1.16 0.27"]}, "run_times": ["the ground state of a slab in VASP, in PBEsol and then r²SCAN and then HSE06, with its answer to a field (108 atoms): 3,594 s on 16 vCPUs (Intel Xeon).", "a core hole of a slab in VASP, in PBEsol and then r²SCAN and then HSE06, 5 runs (108 atoms): 1,165 to 1,816 s each on 16 vCPUs (AMD EPYC)."]}